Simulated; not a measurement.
{"formula": "CuSbOS", "space_group": "Pbcm", "property": "orbital make-up of the electronic states", "method": {"name": "r²SCAN, with Löwdin's projections of the states", "program": "our DFT code", "known_error": "In our tests on 61 crystals, our DFT code and VASP agreed within 0.05 eV on a centre and 1 point on a share nine times in ten, but another choice of orbitals often changes a share by 10 to 60% of itself, and typically moves a centre by 0.1 eV, or by 0.3 for an early metal's d and 0.7 for a metal's p."}, "notes": ["Our DFT code projects the states on free atoms' orbitals, made orthogonal by Löwdin's method, and our own script averages over energy, so counts and shares are approximate.", "A shell's centre is the mean energy of the middle 80% of its filled states, over all its element's atoms, and its marks are the means around their 10% and 90% points. Its count includes its share of the bonds, so a formally empty shell has one too.", "What a shell has below the lowest energy that is counted, as in the 2s bands of N, O and F, is left out, so its count can be short.", "Energies are from the valence-band top, and states are counted down to −12 eV, or −17 for Sb 5s. A shell may have gaps between its marks, so its centre is a mean and needn't be a level. Weight in a distant band can pull a mark far out, and the centre too.", "The shares of the highest filled and the lowest empty state are means over any states that are degenerate with them. Those within 0.3 eV can differ, since a flatter band nearby can outweigh that state.", "The rest of the states lies in shells that aren't named, such as most elements' outer s, or in no orbital, as between the atoms. Most metals' empty p shells aren't projected on, so their neighbours' counts and shares take in part of that weight.", "These states are calculated without spin–orbit coupling, which would split Sb 5p.", "The remaining notes are on the crystal's structure and ground state.", "r²SCAN puts Cu's and Ag's filled d levels too high, so such a compound's gap is typically 0.6 to 1.1 eV too narrow, and can close."], "structure": {"cell": {"a": 9.348, "b": 5.618, "c": 10.54}, "sites": [["Cu", "8e", 0.0345, 0.0934, 0.1028], ["Sb", "4c", 0.3945, 0.25, 0], ["Sb", "4d", 0.3213, 0.8055, 0.25], ["O", "8e", 0.4645, 0.5642, 0.613], ["S", "4c", 0.8472, 0.25, 0], ["S", "4d", 0.1947, 0.1904, 0.25]], "relaxed_in": "r²SCAN", "starting_structure": "a calculated one from the Open Quantum Materials Database"}, "values": {"filled_shells": {"Cu 3d": {"electrons_per_atom": 9.7, "centre_eV": -2.36, "lower_mark_eV": -4.1, "upper_mark_eV": -1.2}, "Sb 5s": {"electrons_per_atom": 1.7, "centre_eV": -8.42, "lower_mark_eV": -11.9, "upper_mark_eV": -2.7}, "Sb 5p": {"electrons_per_atom": 1.6, "centre_eV": -5.4, "lower_mark_eV": -7.7, "upper_mark_eV": -2.1}, "O 2p": {"electrons_per_atom": 5.0, "centre_eV": -5.7, "lower_mark_eV": -9.6, "upper_mark_eV": -3.4}, "S 3p": {"electrons_per_atom": 4.8, "centre_eV": -3.98, "lower_mark_eV": -6.4, "upper_mark_eV": -0.9}}, "shares_within_0.3_eV_of_the_valence_band_top_percent": {"S 3p": 46, "Cu 3d": 42, "Sb 5p": 4, "O 2p": 2, "Sb 5s": 1, "the rest": 4}, "shares_within_0.3_eV_of_the_conduction_band_bottom_percent": {"Sb 5p": 59, "S 3p": 5, "Cu 3d": 3, "O 2p": 3, "the rest": 30}, "shares_of_the_highest_filled_state_percent": {"S 3p": 48, "Cu 3d": 44, "Sb 5s": 2, "O 2p": 2, "Sb 5p": 2, "the rest": 3}, "shares_of_the_lowest_empty_state_percent": {"Sb 5p": 55, "Cu 3d": 5, "S 3p": 5, "O 2p": 1, "the rest": 33}}, "ground_state": {"method": "r²SCAN", "program": "our DFT code", "energy_above_hull_meV_per_atom": 62, "magnetic_order": "none"}, "run_times": {"this_property": ["Our DFT code, r²SCAN single point with density of states (32 atoms, 45 k-points, 360-point k-mesh for the density of states): 89 s on 16 vCPUs (AMD EPYC)."]}}